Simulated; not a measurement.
{"subject": "Diffusion of Ti along the Σ9 (221)[1-10] symmetric tilt boundary of Cu (fcc)", "series": ["Solutes and the host's own atoms diffusing along the Σ9 (221)[1-10] symmetric tilt boundary of Cu (fcc), in which the moving element changes", "Diffusion of Ti along grain boundaries of Cu (fcc), in which the boundary changes", "Diffusion of Ti along the Σ9 (221)[1-10] symmetric tilt boundary of metals, in which the host changes"], "method": "Plane-wave PAW r²SCAN, at a cutoff of 450 eV, with no spin–orbit coupling, zero-point energy, tunnelling or entropy. The periodic cell has 160 sites and one defect, 9.1 Å from its images. Its size is fixed, as are the atoms at its second boundary, 12.2 Å away. The perfect crystal's cell has 108 sites, and meshes that are about as dense. A learned potential proposed the defect's forms and the hops between them, some of several atoms at once, within about 4.5 Å of the boundary. An optimiser of ours then relaxed on r²SCAN's forces the forms that might be lowest, and the forms and saddles of the lowest routes, aiming at 0.03 eV/Å, on 5 k-points and with a Gaussian smearing of 0.25 eV. It passed by those of the host's hops that the potential, corrected by the case's DFT results, put about 0.3 eV or more under their route's top. Hops in which atoms pass from site to site in a ring round the cell were left out. Each relaxed hop was traced from end to end, in steps that move no atom by more than about 1 Å, so a short one may have no points but its ends and its top. No frequencies were calculated. Each energy is a single point on 31 k-points, with a search for lower electronic states, extrapolated from a smearing of 0.15 eV. There the program solves a few k-points and interpolates to the rest, and the search's trials take a coarser mesh. The other methods are such single points on r²SCAN's deciding structures, on 31 k-points, scaled to their own volume of Cu: PBEsol (360 eV, lengths × 0.9964) and RPBE (360 eV, lengths × 1.0269). Lengths, charges and moments are r²SCAN's. A route is a chain of hops that carries Ti on without end, at least partly along the named direction, and its migration barrier is its highest point over that defect's lowest form. A guest and its vacancy or extra atom travel together, within about half the cell's width, so routes on which they part are left out. Each activation energy counts from the lowest state in its own cell, so where the boundary binds the mover it can have a higher one than the crystal and still carry more. An activation energy adds the cost of forming that defect from the lowest state of Ti in the same cell, with the host's atoms taken from or given to the perfect crystal.", "known_errors": "In random cases without a gap, a second search, twice as hard and on another potential, changed the easiest direction's value by 0.03 eV on average (2% of the mean value), and by over 0.1 eV in 4 of 32, and the other direction's by 0.02 eV on average (1% of the mean value), and by over 0.1 eV in 3 of 32. In tests, mostly of metals' grain boundaries, a new search in a cell of about twice the area changed the easiest direction's value by 0.15 eV on average (8% of the mean value), and by over 0.1 eV in 7 of 12, and the other direction's by 0.13 eV on average (6% of the mean value), and by over 0.1 eV in 3 of 11. One ordered boundary or interface at 0 K isn't a real one, which is more disordered and has many routes.", "lab_check": "This sort missed its lab check, of activation energies in metals. Differences between guests in one metal were off by 0.41 eV, or 148% of their measured size. Differences between metals' self-diffusion were off by 0.50 eV, or 54% of their measured size. Most guests' measurements are of the triple product, which includes segregation, and were compared with the route's top over the guest in the perfect crystal. The median of three of our higher-energy boundaries stood for a polycrystal. Each was taken in its easiest direction, though a real polycrystal needs the harder ones too.", "clean_boundary": {"method": "r²SCAN", "crystal": "fcc", "sigma": 9, "disorientation_deg": 38.94, "energy_J_m2": 0.876, "excess_volume_A": 0.25, "work_of_separation_J_m2": 2.66, "roomiest_hole_radius_A": 1.96, "roomiest_hole_radius_in_the_bulk_A": 1.79, "repeat_in_coincidence_cells": 1, "found_by": "A search of 1,177 trials on interatomic potentials, ranked by the learned PET-MAD, varied the grains' slide, the boundary's number of atoms and its repeat, at the crystal's composition. r²SCAN relaxed the lowest candidates, and this is the lowest of those that ended soundly, or the simplest that ties with it."}, "doubts": ["Some of these results are doubtful; see the notes after them."], "in_the_perfect_crystal": [{"defect": "Ti on a site", "searched": {"PET-MAD": {"starts": 5, "forms": 1}, "r²SCAN": {"forms": 1}}, "forms": [{"form": "A", "Ti": {"neighbours_A": {"Cu": [2.57, 2.57, 2.57, 2.57, 2.57, 2.57, 2.57, 2.57, 2.57, 2.57, 2.57, 2.58]}, "next_atom_beyond_those_A": 3.57, "Voronoi_volume_A3": 12.0, "from_the_nearest_Cu_site_A": 0.0, "Bader_charge_e": 1.39, "moment_muB": 0.0}, "over_the_lowest_form_eV": {"r²SCAN": 0.0}}], "lowest_form_over_the_lowest_state_of_Ti_here_eV": {"r²SCAN": 0.0, "PBEsol": 0.0, "RPBE": 0.0}}, {"defect": "Ti in place of Cu, with one Cu vacancy", "searched": {"PET-MAD": {"starts": 20, "forms": 7, "paths": 17}, "r²SCAN": {"forms": 7, "paths": 2, "further_tops_looked_at": 5}}, "forms": [{"form": "A", "Ti": {"neighbours_A": {"Cu": [2.57, 2.57, 2.57, 2.57, 2.57, 2.57, 2.57, 2.57, 2.58, 2.58, 2.58, 2.58]}, "next_atom_beyond_those_A": 3.56, "Voronoi_volume_A3": 12.1, "from_the_nearest_Cu_site_A": 0.0, "Bader_charge_e": 1.39, "moment_muB": 0.0}, "emptiest_Cu_site_before_it_was_emptied": {"neighbours_A": {"Cu": [2.53, 2.53, 2.53, 2.53, 2.53, 2.53, 2.53, 2.53, 2.53, 2.53, 2.53, 2.53]}, "next_atom_beyond_those_A": 3.58, "Voronoi_volume_A3": 11.4}, "nearest_atom_to_that_site_now_A": 2.48, "Ti_to_that_A": 6.69, "over_the_lowest_form_eV": {"r²SCAN": 0.0}}, {"form": "B", "Ti": {"neighbours_A": {"Cu": [2.52, 2.53, 2.53, 2.53, 2.56, 2.56, 2.63, 2.63, 2.63, 2.63, 2.67]}, "next_atom_beyond_those_A": 3.39, "Voronoi_volume_A3": 13.3, "from_the_nearest_Cu_site_A": 0.17, "Bader_charge_e": 1.39, "moment_muB": 0.0}, "emptiest_Cu_site_before_it_was_emptied": {"neighbours_A": {"Cu": [2.53, 2.53, 2.53, 2.53, 2.53, 2.53, 2.53, 2.53, 2.53, 2.53, 2.53, 2.53]}, "next_atom_beyond_those_A": 3.58, "Voronoi_volume_A3": 11.4}, "nearest_atom_to_that_site_now_A": 2.36, "Ti_to_that_A": 2.36, "over_the_lowest_form_eV": {"r²SCAN": 0.01}}, {"form": "C", "Ti": {"neighbours_A": {"Cu": [2.57, 2.57, 2.57, 2.57, 2.57, 2.57, 2.57, 2.57, 2.57, 2.57, 2.58, 2.58]}, "next_atom_beyond_those_A": 3.56, "Voronoi_volume_A3": 12.0, "from_the_nearest_Cu_site_A": 0.0, "Bader_charge_e": 1.38, "moment_muB": 0.0}, "emptiest_Cu_site_before_it_was_emptied": {"neighbours_A": {"Cu": [2.53, 2.53, 2.53, 2.53, 2.53, 2.53, 2.53, 2.53, 2.53, 2.53, 2.53, 2.53]}, "next_atom_beyond_those_A": 3.58, "Voronoi_volume_A3": 11.4}, "nearest_atom_to_that_site_now_A": 2.49, "Ti_to_that_A": 5.65, "over_the_lowest_form_eV": {"r²SCAN": 0.05}}, {"form": "D", "Ti": {"neighbours_A": {"Cu": [2.56, 2.56, 2.57, 2.57, 2.57, 2.57, 2.57, 2.57, 2.57, 2.57, 2.57, 2.57]}, "next_atom_beyond_those_A": 3.56, "Voronoi_volume_A3": 12.0, "from_the_nearest_Cu_site_A": 0.01, "Bader_charge_e": 1.38, "moment_muB": 0.0}, "emptiest_Cu_site_before_it_was_emptied": {"neighbours_A": {"Cu": [2.53, 2.53, 2.53, 2.53, 2.53, 2.53, 2.53, 2.53, 2.53, 2.53, 2.53, 2.53]}, "next_atom_beyond_those_A": 3.58, "Voronoi_volume_A3": 11.4}, "nearest_atom_to_that_site_now_A": 2.49, "Ti_to_that_A": 3.58, "over_the_lowest_form_eV": {"r²SCAN": 0.07}}], "lowest_form_over_the_lowest_state_of_Ti_here_eV": {"r²SCAN": 1.14, "PBEsol": 1.23, "RPBE": 0.98}, "main_hops": [{"hop": 1, "between_forms": ["B", "B"], "atoms_that_move_A": [["Ti", 2.19]], "Ti_at_the_top": {"neighbours_A": {"Cu": [2.41, 2.41, 2.41, 2.41, 2.75, 2.75, 2.75, 2.76]}, "next_atom_beyond_those_A": 3.28, "Voronoi_volume_A3": 14.9, "Bader_charge_e": 1.4, "moment_muB": 0.33}, "top_over_its_two_ends_eV": {"r²SCAN": [0.57, 0.57]}, "top_over_the_lowest_form_eV": {"r²SCAN": 0.57}}, {"hop": 2, "between_forms": ["D", "B"], "atoms_that_move_A": [["Cu", 2.42]], "Cu_at_the_top": {"neighbours_A": {"Cu": [2.33, 2.33, 2.35, 2.35, 2.67, 2.74, 2.76], "Ti": [2.69]}, "next_atom_beyond_those_A": 3.25, "Voronoi_volume_A3": 14.4, "Bader_charge_e": -0.02, "moment_muB": 0.0}, "top_over_its_two_ends_eV": {"r²SCAN": [0.67, 0.73]}, "top_over_the_lowest_form_eV": {"r²SCAN": 0.74}}], "lowest_route_in_any_direction": {"hops_in_a_repeat": 5, "repeat_A": 2.53, "highest_hop": 2, "migration_barrier_eV": {"r²SCAN": 0.74, "PBEsol": 0.74, "RPBE": 0.63}}}, {"defect": "Ti as an interstitial, or on a site beside an interstitial Cu atom", "not_calculated": "The learned potential put this defect's forms, and any routes that it found, over 1 eV above another's."}], "at_the_boundary": [{"defect": "Ti on a site", "searched": {"PET-MAD": {"starts": 23, "forms": 7}, "r²SCAN": {"forms": 3}}, "forms": [{"form": "A", "Ti": {"height_A": 0.7, "neighbours_A": {"Cu": [2.41, 2.52, 2.52, 2.59, 2.59, 2.69, 2.69, 2.74, 2.74, 2.76, 2.79]}, "next_atom_beyond_those_A": 3.16, "Voronoi_volume_A3": 13.5, "from_the_nearest_Cu_site_A": 0.35, "Bader_charge_e": 1.42, "moment_muB": 0.0}, "over_the_lowest_form_eV": {"r²SCAN": 0.0}}, {"form": "B", "Ti": {"height_A": 3.31, "neighbours_A": {"Cu": [2.55, 2.56, 2.56, 2.57, 2.57, 2.57, 2.57, 2.59, 2.59, 2.61, 2.62, 2.62]}, "next_atom_beyond_those_A": 3.49, "Voronoi_volume_A3": 12.2, "from_the_nearest_Cu_site_A": 0.08, "Bader_charge_e": 1.39, "moment_muB": 0.0}, "over_the_lowest_form_eV": {"r²SCAN": 0.09}}], "lowest_form_over_the_lowest_state_of_Ti_here_eV": {"r²SCAN": 0.0, "PBEsol": 0.0, "RPBE": 0.0}}, {"defect": "Ti in place of Cu, with one Cu vacancy", "searched": {"PET-MAD": {"starts": 178, "forms": 139, "paths": 134}, "r²SCAN": {"forms": 7, "paths": 6, "further_tops_looked_at": 3}}, "forms": [{"form": "A", "Ti": {"height_A": 0.18, "neighbours_A": {"Cu": [2.62, 2.62, 2.68, 2.68, 2.7, 2.7, 2.71, 2.71, 2.76, 2.88, 2.88, 3.12]}, "next_atom_beyond_those_A": 3.31, "Voronoi_volume_A3": 15.3, "from_the_nearest_Cu_site_A": 0.96, "Bader_charge_e": 1.43, "moment_muB": 0.56}, "emptiest_Cu_site_before_it_was_emptied": {"height_A": 0.54, "neighbours_A": {"Cu": [2.36, 2.45, 2.46, 2.46, 2.47, 2.47, 2.49, 2.49, 2.53, 2.53]}, "next_atom_beyond_those_A": 3.46, "Voronoi_volume_A3": 11.7}, "nearest_atom_to_that_site_now_A": 1.52, "Ti_to_that_A": 1.52, "over_the_lowest_form_eV": {"r²SCAN": 0.0}}, {"form": "B", "Ti": {"height_A": 0.58, "neighbours_A": {"Cu": [2.49, 2.5, 2.52, 2.61, 2.62, 2.74, 2.77, 2.82, 2.95, 2.96, 2.99, 3.11]}, "next_atom_beyond_those_A": 3.14, "Voronoi_volume_A3": 14.5, "from_the_nearest_Cu_site_A": 0.62, "Bader_charge_e": 1.42, "moment_muB": 0.5}, "emptiest_Cu_site_before_it_was_emptied": {"height_A": 0.54, "neighbours_A": {"Cu": [2.36, 2.45, 2.46, 2.46, 2.47, 2.47, 2.49, 2.49, 2.53, 2.53]}, "next_atom_beyond_those_A": 3.46, "Voronoi_volume_A3": 11.7}, "nearest_atom_to_that_site_now_A": 1.51, "Ti_to_that_A": 2.03, "host_atoms_well_off_their_sites": 1, "over_the_lowest_form_eV": {"r²SCAN": 0.27}}, {"form": "C", "Ti": {"height_A": 0.8, "neighbours_A": {"Cu": [2.39, 2.47, 2.57, 2.59, 2.66, 2.71, 2.74, 2.75, 2.77, 2.86, 3.0]}, "next_atom_beyond_those_A": 3.16, "Voronoi_volume_A3": 14.6, "from_the_nearest_Cu_site_A": 0.33, "Bader_charge_e": 1.42, "moment_muB": -0.0}, "emptiest_Cu_site_before_it_was_emptied": {"height_A": 1.05, "neighbours_A": {"Cu": [2.36, 2.46, 2.46, 2.5, 2.53, 2.53, 2.53, 2.53, 2.56, 2.56]}, "next_atom_beyond_those_A": 3.07, "Voronoi_volume_A3": 12.4}, "nearest_atom_to_that_site_now_A": 2.07, "Ti_to_that_A": 2.34, "over_the_lowest_form_eV": {"r²SCAN": 0.56}}, {"form": "D", "Ti": {"height_A": 0.49, "neighbours_A": {"Cu": [2.45, 2.5, 2.5, 2.5, 2.53, 2.58, 2.59, 2.6, 2.6, 2.61]}, "next_atom_beyond_those_A": 3.2, "Voronoi_volume_A3": 12.8, "from_the_nearest_Cu_site_A": 0.09, "Bader_charge_e": 1.36, "moment_muB": 0.0}, "emptiest_Cu_site_before_it_was_emptied": {"height_A": 0.54, "neighbours_A": {"Cu": [2.36, 2.45, 2.46, 2.46, 2.47, 2.47, 2.49, 2.49, 2.53, 2.53]}, "next_atom_beyond_those_A": 3.46, "Voronoi_volume_A3": 11.7}, "nearest_atom_to_that_site_now_A": 1.49, "Ti_to_that_A": 4.06, "host_atoms_well_off_their_sites": 1, "over_the_lowest_form_eV": {"r²SCAN": 0.9}}, {"form": "E", "Ti": {"height_A": 0.5, "neighbours_A": {"Cu": [2.47, 2.49, 2.5, 2.51, 2.54, 2.57, 2.65, 2.65, 2.8, 2.81, 2.89]}, "next_atom_beyond_those_A": 3.25, "Voronoi_volume_A3": 13.4, "from_the_nearest_Cu_site_A": 0.24, "Bader_charge_e": 1.38, "moment_muB": 0.0}, "emptiest_Cu_site_before_it_was_emptied": {"height_A": 1.05, "neighbours_A": {"Cu": [2.36, 2.46, 2.46, 2.5, 2.53, 2.53, 2.53, 2.53, 2.56, 2.56]}, "next_atom_beyond_those_A": 3.07, "Voronoi_volume_A3": 12.4}, "nearest_atom_to_that_site_now_A": 1.58, "Ti_to_that_A": 4.12, "host_atoms_well_off_their_sites": 2, "over_the_lowest_form_eV": {"r²SCAN": 0.93}}, {"form": "F", "Ti": {"height_A": 0.55, "neighbours_A": {"Cu": [2.38, 2.46, 2.49, 2.51, 2.53, 2.54, 2.57, 2.62, 2.63, 2.82]}, "next_atom_beyond_those_A": 3.31, "Voronoi_volume_A3": 13.0, "from_the_nearest_Cu_site_A": 0.19, "Bader_charge_e": 1.34, "moment_muB": 0.0}, "emptiest_Cu_site_before_it_was_emptied": {"height_A": 0.54, "neighbours_A": {"Cu": [2.36, 2.45, 2.46, 2.46, 2.47, 2.47, 2.49, 2.49, 2.53, 2.53]}, "next_atom_beyond_those_A": 3.46, "Voronoi_volume_A3": 11.7}, "nearest_atom_to_that_site_now_A": 1.46, "Ti_to_that_A": 2.53, "host_atoms_well_off_their_sites": 1, "over_the_lowest_form_eV": {"r²SCAN": 0.93}}], "lowest_form_over_the_lowest_state_of_Ti_here_eV": {"r²SCAN": 0.21, "PBEsol": 0.21, "RPBE": 0.2}, "main_hops": [{"hop": 1, "between_forms": ["C", "C"], "atoms_that_move_A": [["Ti", 2.12]], "Ti_at_the_top": {"height_A": 0.62, "neighbours_A": {"Cu": [2.41, 2.52, 2.52, 2.53, 2.61, 2.84, 2.91, 2.91, 3.0, 3.0, 3.07, 3.07]}, "next_atom_beyond_those_A": 3.52, "Voronoi_volume_A3": 15.6, "Bader_charge_e": 1.4, "moment_muB": 0.43}, "top_over_its_two_ends_eV": {"r²SCAN": [0.27, 0.27]}, "top_over_the_lowest_form_eV": {"r²SCAN": 0.83}}, {"hop": 2, "between_forms": ["E", "F"], "atoms_that_move_A": [["Cu", 1.41]], "Cu_at_the_top": {"height_A": 0.42, "neighbours_A": {"Cu": [2.39, 2.4, 2.44, 2.51, 2.54, 2.77, 2.83, 2.86, 2.94, 2.96]}, "next_atom_beyond_those_A": 3.07, "Voronoi_volume_A3": 14.0, "Bader_charge_e": 0.09, "moment_muB": 0.0}, "top_over_its_two_ends_eV": {"r²SCAN": [0.11, 0.1]}, "top_over_the_lowest_form_eV": {"r²SCAN": 1.03}}, {"hop": 3, "between_forms": ["D", "F"], "atoms_that_move_A": [["Cu", 2.1], ["Cu", 1.55], ["Cu", 0.86]], "Cu_at_the_top": {"height_A": 0.39, "neighbours_A": {"Cu": [2.35, 2.43, 2.44, 2.5, 2.51, 2.54, 2.68, 2.71, 2.83]}, "next_atom_beyond_those_A": 3.03, "Voronoi_volume_A3": 13.3, "Bader_charge_e": -0.01, "moment_muB": -0.0}, "top_over_its_two_ends_eV": {"r²SCAN": [0.21, 0.18]}, "top_over_the_lowest_form_eV": {"r²SCAN": 1.11}}, {"hop": 4, "between_forms": ["E", "B"], "atoms_that_move_A": [["Cu", 2.78], ["Ti", 1.8], ["Cu", 1.49], ["Cu", 1.11], ["Cu", 0.99]], "Ti_at_the_top": {"height_A": 0.33, "neighbours_A": {"Cu": [2.42, 2.45, 2.49, 2.5, 2.57, 2.58, 2.62, 2.69, 2.74, 2.82, 2.95]}, "next_atom_beyond_those_A": 3.22, "Voronoi_volume_A3": 13.2, "Bader_charge_e": 1.37, "moment_muB": 0.0}, "top_over_its_two_ends_eV": {"r²SCAN": [0.19, 0.84]}, "top_over_the_lowest_form_eV": {"r²SCAN": 1.12}}], "lowest_route_along_[1-10]": {"hops_in_a_repeat": 9, "repeat_A": {"[1-10]": 2.53, "[11-4]": 0.0}, "highest_hop": 1, "migration_barrier_eV": {"r²SCAN": 0.83, "PBEsol": 0.88, "RPBE": 0.73}}, "lowest_route_along_[11-4]": {"hops_in_a_repeat": 20, "repeat_A": {"[1-10]": 2.53, "[11-4]": 7.59}, "highest_hop": 4, "migration_barrier_eV": {"r²SCAN": 1.12, "PBEsol": 1.1, "RPBE": 0.9}}}, {"defect": "Ti as an interstitial, or on a site beside an interstitial Cu atom", "searched": {"PET-MAD": {"starts": 155, "forms": 63, "paths": 821}, "r²SCAN": {"forms": 13, "paths": 9, "further_tops_looked_at": 15}}, "forms": [{"form": "A", "Ti": {"height_A": 0.56, "neighbours_A": {"Cu": [2.45, 2.52, 2.53, 2.59, 2.6, 2.63, 2.67, 2.71, 2.83, 2.89, 3.02, 3.03, 3.09]}, "next_atom_beyond_those_A": 3.17, "Voronoi_volume_A3": 13.8, "from_the_nearest_Cu_site_A": 0.49, "Bader_charge_e": 1.43, "moment_muB": -0.0}, "Cu_atom_farthest_off_a_site": {"height_A": 0.42, "neighbours_A": {"Cu": [2.25, 2.27, 2.28, 2.3, 2.33, 2.35, 2.46, 2.48, 2.62, 2.79]}, "next_atom_beyond_those_A": 3.28, "Voronoi_volume_A3": 10.5, "from_the_nearest_Cu_site_A": 1.72}, "Ti_to_that_A": 4.15, "host_atoms_well_off_their_sites": 1, "over_the_lowest_form_eV": {"r²SCAN": 0.0}}, {"form": "B", "Ti": {"height_A": 0.72, "neighbours_A": {"Cu": [2.4, 2.5, 2.52, 2.54, 2.56, 2.7, 2.73, 2.76, 2.78, 2.79, 2.82]}, "next_atom_beyond_those_A": 3.15, "Voronoi_volume_A3": 13.6, "from_the_nearest_Cu_site_A": 0.34, "Bader_charge_e": 1.42, "moment_muB": 0.0}, "Cu_atom_farthest_off_a_site": {"height_A": 0.48, "neighbours_A": {"Cu": [2.23, 2.23, 2.3, 2.32, 2.33, 2.34, 2.41, 2.44]}, "next_atom_beyond_those_A": 2.84, "Voronoi_volume_A3": 10.6, "from_the_nearest_Cu_site_A": 1.82}, "Ti_to_that_A": 3.76, "host_atoms_well_off_their_sites": 1, "over_the_lowest_form_eV": {"r²SCAN": 0.1}}, {"form": "C", "Ti": {"height_A": 0.92, "neighbours_A": {"Cu": [2.46, 2.48, 2.52, 2.53, 2.57, 2.6, 2.61, 2.65, 2.71, 2.79, 2.84, 3.02, 3.08]}, "next_atom_beyond_those_A": 3.34, "Voronoi_volume_A3": 13.1, "from_the_nearest_Cu_site_A": 0.26, "Bader_charge_e": 1.41, "moment_muB": -0.0}, "Cu_atom_farthest_off_a_site": {"height_A": 0.52, "neighbours_A": {"Cu": [2.2, 2.24, 2.26, 2.34, 2.38, 2.44, 2.56, 2.66, 2.74], "Ti": [2.48]}, "next_atom_beyond_those_A": 3.33, "Voronoi_volume_A3": 10.7, "from_the_nearest_Cu_site_A": 1.76}, "Ti_to_that_A": 2.48, "host_atoms_well_off_their_sites": 1, "over_the_lowest_form_eV": {"r²SCAN": 0.24}}, {"form": "D", "Ti": {"height_A": 0.51, "neighbours_A": {"Cu": [2.44, 2.5, 2.52, 2.54, 2.57, 2.58, 2.6, 2.6, 2.61, 2.63]}, "next_atom_beyond_those_A": 3.28, "Voronoi_volume_A3": 13.1, "from_the_nearest_Cu_site_A": 0.1, "Bader_charge_e": 1.36, "moment_muB": 0.0}, "Cu_atom_farthest_off_a_site": {"height_A": 0.44, "neighbours_A": {"Cu": [2.24, 2.25, 2.3, 2.31, 2.32, 2.35, 2.4, 2.45]}, "next_atom_beyond_those_A": 2.89, "Voronoi_volume_A3": 10.7, "from_the_nearest_Cu_site_A": 1.84}, "Ti_to_that_A": 5.25, "host_atoms_well_off_their_sites": 1, "over_the_lowest_form_eV": {"r²SCAN": 0.49}}, {"form": "E", "Ti": {"height_A": 1.29, "neighbours_A": {"Cu": [2.46, 2.48, 2.48, 2.52, 2.55, 2.56, 2.61, 2.65, 2.65, 2.84, 2.86]}, "next_atom_beyond_those_A": 3.36, "Voronoi_volume_A3": 13.1, "from_the_nearest_Cu_site_A": 1.41, "Bader_charge_e": 1.38, "moment_muB": 0.0}, "host_atoms_well_off_their_sites": 3, "over_the_lowest_form_eV": {"r²SCAN": 0.57}}], "lowest_form_over_the_lowest_state_of_Ti_here_eV": {"r²SCAN": 0.87, "PBEsol": 0.88, "RPBE": 0.77}, "main_hops": [{"hop": 1, "between_forms": ["C", "E"], "atoms_that_move_A": [["Ti", 1.29], ["Cu", 1.23], ["Cu", 1.21], ["Cu", 0.92]], "Ti_at_the_top": {"height_A": 1.14, "neighbours_A": {"Cu": [2.44, 2.49, 2.49, 2.51, 2.56, 2.56, 2.6, 2.7, 2.74, 2.85]}, "next_atom_beyond_those_A": 3.14, "Voronoi_volume_A3": 13.4, "Bader_charge_e": 1.39, "moment_muB": 0.0}, "top_over_its_two_ends_eV": {"r²SCAN": [0.4, 0.07]}, "top_over_the_lowest_form_eV": {"r²SCAN": 0.63}}, {"hop": 2, "between_forms": ["one that isn't listed", "one that isn't listed"], "atoms_that_move_A": [["Cu", 2.06], ["Ti", 1.78]], "Ti_at_the_top": {"height_A": 0.04, "neighbours_A": {"Cu": [2.35, 2.39, 2.45, 2.5, 2.55, 2.58, 2.66, 2.72, 2.78, 2.8, 2.84]}, "next_atom_beyond_those_A": 3.41, "Voronoi_volume_A3": 12.8, "Bader_charge_e": 1.36, "moment_muB": -0.0}, "top_over_the_lowest_form_eV": {"r²SCAN": 0.9}}, {"hop": 3, "between_forms": ["D", "B"], "atoms_that_move_A": [["Cu", 2.35], ["Cu", 2.31], ["Cu", 2.28], ["Ti", 2.08], ["Cu", 1.83], ["Cu", 1.79]], "Ti_at_the_top": {"height_A": 0.22, "neighbours_A": {"Cu": [2.49, 2.51, 2.54, 2.58, 2.65, 2.68, 2.72, 2.74, 2.86, 2.97, 2.97, 3.01, 3.06]}, "next_atom_beyond_those_A": 3.37, "Voronoi_volume_A3": 14.3, "Bader_charge_e": 1.41, "moment_muB": 0.14}, "top": "A saddle that converged only to 0.04 eV/Å.", "top_over_its_two_ends_eV": {"r²SCAN": [0.46, 0.85]}, "top_over_the_lowest_form_eV": {"r²SCAN": 0.95}}], "lowest_route_along_[1-10]": {"hops_in_a_repeat": 8, "repeat_A": {"[1-10]": 2.53, "[11-4]": 0.0}, "highest_hop": 1, "migration_barrier_eV": {"r²SCAN": 0.63, "PBEsol": 0.63, "RPBE": 0.54}}, "lowest_route_along_[11-4]": {"hops_in_a_repeat": 12, "repeat_A": {"[1-10]": 2.53, "[11-4]": 7.58}, "highest_hop": 3, "migration_barrier_eV": {"r²SCAN": 0.95, "PBEsol": 0.95, "RPBE": 0.83}}}], "result": {"in the perfect crystal": {"carried_in_r²SCAN_by": "Ti in place of Cu, with one Cu vacancy", "activation_energy_eV": {"r²SCAN": 1.87, "PBEsol": 1.97, "RPBE": 1.62}}, "along [1-10]": {"carried_in_r²SCAN_by": "Ti in place of Cu, with one Cu vacancy", "activation_energy_eV": {"r²SCAN": 1.04, "PBEsol": 1.09, "RPBE": 0.93}}, "along [11-4]": {"carried_in_r²SCAN_by": "Ti in place of Cu, with one Cu vacancy", "activation_energy_eV": {"r²SCAN": 1.32, "PBEsol": 1.31, "RPBE": 1.09}}, "segregation_energy_eV_negative_if_bound": {"r²SCAN": -0.22, "PBEsol": -0.24, "RPBE": -0.16}, "easiest_top_over_the_lowest_state_in_the_perfect_crystal_eV": {"r²SCAN": 0.81, "PBEsol": 0.86, "RPBE": 0.77}, "easiest_direction_less_the_perfect_crystal_eV": {"r²SCAN": -0.83, "PBEsol": -0.88, "RPBE": -0.69}, "agreement": "The methods agree on the sign. In r²SCAN, PBEsol and RPBE the activation energy is lower along the boundary. They span 0.19 eV, or 22% of the largest.", "with_the_segregation_energy_counted": {"about": "That difference plus the segregation energy is the change in the activation energy of the flux of Ti, while it's dilute and in equilibrium with the perfect crystal. A strongly bound one soon fills its sites, and then gains less.", "easiest_direction_less_the_perfect_crystal_eV": {"r²SCAN": -1.06, "PBEsol": -1.12, "RPBE": -0.84}, "agreement": "The methods agree on the sign. In r²SCAN, PBEsol and RPBE that flux has a lower activation energy along the boundary. They span 0.28 eV, or 25% of the largest."}, "log10_rates": {"about": "The common logarithm of (kT/h) exp(−E/kT), per second, with that activation energy as E. The prefactor is assumed, and entropies and correlation are left out, so it may be off by a few powers of ten.", "at_100_C": {"easiest direction": {"r²SCAN": -1.2, "PBEsol": -1.8, "RPBE": 0.3, "spread": 2.1}, "perfect crystal": {"r²SCAN": -12.4, "PBEsol": -13.7, "RPBE": -9.0, "spread": 4.7}}, "at_400_C": {"easiest direction": {"r²SCAN": 5.4, "PBEsol": 5.0, "RPBE": 6.2, "spread": 1.2}, "perfect crystal": {"r²SCAN": -0.9, "PBEsol": -1.6, "RPBE": 1.0, "spread": 2.6}}}}, "structures": {"of": "Ti in place of Cu, with one Cu vacancy, at the boundary, relaxed in r²SCAN", "cell_A": [[5.0567, 7.5851, 0.0], [-5.0567, 7.5851, 0.0], [0.0, 0.0, 24.3459]], "boundary_at_z_A": 12.17, "symbols": "Cu Cu Cu Cu Cu Cu Cu Cu Cu Cu Cu Cu Cu Cu Cu Cu Cu Cu Cu Cu Cu Cu Cu Cu Cu Cu Cu Cu Cu Cu Cu Cu Cu Cu Cu Cu Cu Cu Cu Cu Cu Cu Cu Cu Cu Cu Cu Cu Cu Cu Cu Cu Cu Cu Cu Cu Cu Cu Cu Cu Cu Cu Cu Cu Cu Cu Cu Cu Cu Cu Cu Cu Cu Cu Cu Cu Cu Cu Cu Cu Cu Cu Cu Cu Cu Cu Cu Cu Cu Cu Cu Cu Cu Cu Cu Cu Cu Cu Cu Cu Cu Cu Cu Cu Cu Cu Cu Cu Cu Cu Cu Cu Cu Cu Cu Cu Cu Cu Cu Cu Cu Cu Cu Cu Cu Cu Cu Cu Cu Cu Cu Cu Cu Cu Cu Cu Cu Cu Cu Cu Cu Cu Cu Cu Cu Cu Cu Cu Cu Cu Cu Cu Cu Cu Cu Cu Cu Cu Ti", "lowest_form_A": [[-2.53, 8.45, 0.55], [-1.26, 10.5, 1.05], [-2.53, 12.67, 1.56], [-1.26, 8.88, 22.79], [-2.53, 14.29, 23.3], [-1.26, 12.24, 23.8], [0.0, 0.87, 0.55], [1.26, 2.92, 1.05], [0.0, 5.09, 1.56], [1.26, 1.3, 22.79], [0.0, 6.71, 23.3], [1.26, 4.66, 23.8], [0.0, 8.45, 0.55], [1.26, 10.5, 1.05], [0.0, 12.67, 1.56], [1.26, 8.88, 22.79], [0.0, 14.29, 23.3], [1.26, 12.24, 23.8], [2.53, 8.45, 0.55], [3.79, 10.5, 1.05], [2.53, 12.67, 1.56], [3.79, 8.88, 22.79], [2.53, 14.29, 23.3], [3.79, 12.24, 23.8], [-1.26, 14.72, 2.22], [-2.53, 9.24, 2.87], [-1.26, 11.38, 3.39], [-2.53, 13.46, 3.99], [-1.26, 7.96, 4.64], [-2.52, 10.09, 5.21], [-1.26, 12.19, 5.78], [-2.52, 14.27, 6.41], [-1.27, 8.79, 7.02], [-2.52, 10.92, 7.58], [-1.26, 13.01, 8.2], [-2.52, 15.09, 8.79], [-1.29, 9.62, 9.35], [-2.52, 11.76, 9.98], [-1.25, 13.81, 10.66], [-1.27, 10.41, 11.65], [-2.52, 14.35, 12.73], [-1.24, 12.3, 13.14], [-2.52, 10.17, 13.78], [-1.26, 8.09, 14.38], [-2.52, 13.52, 15.0], [-1.25, 11.43, 15.55], [-2.52, 9.33, 16.17], [-1.26, 14.8, 16.77], [-2.52, 12.68, 17.35], [-1.26, 10.57, 17.94], [-2.52, 8.46, 18.56], [-1.26, 13.95, 19.14], [-2.52, 11.82, 19.72], [-1.26, 9.71, 20.35], [-2.53, 7.62, 20.95], [-1.26, 13.07, 21.48], [-2.53, 10.94, 22.12], [1.26, 7.13, 2.22], [0.0, 1.66, 2.87], [1.27, 3.79, 3.39], [0.0, 5.88, 3.99], [1.27, 0.38, 4.64], [0.01, 2.5, 5.2], [1.27, 4.61, 5.78], [0.0, 6.69, 6.41], [1.28, 1.2, 7.02], [0.01, 3.34, 7.56], [1.27, 5.42, 8.2], [0.0, 7.5, 8.79], [1.3, 2.04, 9.35], [0.03, 4.15, 9.97], [1.27, 6.22, 10.66], [0.02, 0.82, 11.05], [1.3, 2.82, 11.64], [-0.03, 6.8, 12.73], [1.26, 4.71, 13.14], [0.01, 2.56, 13.74], [1.28, 0.51, 14.38], [0.0, 5.95, 14.99], [1.26, 3.84, 15.55], [-0.0, 1.75, 16.16], [1.27, 7.22, 16.77], [0.0, 5.1, 17.35], [1.27, 2.98, 17.94], [0.0, 0.89, 18.55], [1.27, 6.36, 19.14], [0.0, 4.23, 19.72], [1.27, 2.13, 20.35], [0.0, 0.04, 20.95], [1.27, 5.48, 21.48], [0.0, 3.36, 22.12], [1.27, 14.72, 2.23], [0.0, 9.25, 2.87], [1.26, 11.38, 3.39], [0.0, 13.46, 3.99], [1.27, 7.96, 4.62], [0.0, 10.09, 5.2], [1.27, 12.2, 5.78], [0.0, 14.27, 6.41], [1.27, 8.79, 6.98], [-0.0, 10.92, 7.56], [1.27, 13.0, 8.21], [0.01, 15.08, 8.79], [1.27, 9.66, 9.3], [-0.01, 11.74, 9.97], [1.27, 13.75, 10.68], [0.01, 8.41, 11.06], [1.27, 10.45, 11.63], [0.05, 14.39, 12.73], [0.02, 10.15, 13.74], [1.27, 8.09, 14.39], [0.01, 13.54, 14.99], [1.27, 11.44, 15.5], [0.01, 9.33, 16.16], [1.27, 14.8, 16.76], [0.01, 12.68, 17.35], [1.27, 10.58, 17.92], [0.0, 8.47, 18.55], [1.27, 13.94, 19.14], [0.0, 11.82, 19.72], [1.26, 9.72, 20.34], [0.0, 7.62, 20.95], [1.27, 13.07, 21.48], [0.0, 10.94, 22.12], [3.79, 14.72, 2.23], [2.53, 9.25, 2.86], [3.79, 11.38, 3.39], [2.53, 13.47, 4.0], [3.8, 7.96, 4.62], [2.53, 10.09, 5.2], [3.8, 12.2, 5.78], [2.53, 14.28, 6.44], [3.8, 8.8, 6.98], [2.53, 10.93, 7.55], [3.8, 13.0, 8.21], [2.54, 15.07, 8.93], [3.8, 9.66, 9.3], [2.54, 11.76, 9.97], [3.81, 13.76, 10.68], [2.54, 8.43, 11.07], [3.82, 10.45, 11.63], [1.3, 12.36, 13.08], [3.77, 12.36, 13.08], [2.54, 10.16, 13.73], [3.8, 8.09, 14.39], [2.54, 13.59, 14.88], [3.8, 11.44, 15.5], [2.54, 9.34, 16.14], [3.8, 14.8, 16.76], [2.53, 12.69, 17.3], [3.79, 10.58, 17.92], [2.53, 8.48, 18.55], [3.79, 13.94, 19.14], [2.53, 11.82, 19.7], [3.8, 9.72, 20.34], [2.53, 7.62, 20.95], [3.79, 13.07, 21.48], [2.53, 10.94, 22.12], [-2.52, 8.06, 11.99]], "top_of_the_easiest_route_A": [[-2.53, 8.45, 0.55], [-1.26, 10.5, 1.05], [-2.53, 12.67, 1.56], [-1.26, 8.88, 22.79], [-2.53, 14.29, 23.3], [-1.26, 12.24, 23.8], [0.0, 0.87, 0.55], [1.26, 2.92, 1.05], [0.0, 5.09, 1.56], [1.26, 1.3, 22.79], [0.0, 6.71, 23.3], [1.26, 4.66, 23.8], [0.0, 8.45, 0.55], [1.26, 10.5, 1.05], [0.0, 12.67, 1.56], [1.26, 8.88, 22.79], [0.0, 14.29, 23.3], [1.26, 12.24, 23.8], [2.53, 8.45, 0.55], [3.79, 10.5, 1.05], [2.53, 12.67, 1.56], [3.79, 8.88, 22.79], [2.53, 14.29, 23.3], [3.79, 12.24, 23.8], [-1.26, 14.72, 2.22], [-2.52, 9.25, 2.86], [-1.26, 11.38, 3.39], [-2.52, 13.48, 3.98], [-1.26, 7.98, 4.62], [-2.52, 10.1, 5.19], [-1.25, 12.22, 5.76], [-2.51, 14.3, 6.38], [-1.26, 8.81, 6.99], [-2.51, 10.96, 7.52], [-1.22, 13.06, 8.17], [-2.5, 15.11, 8.78], [-1.28, 9.64, 9.31], [-2.46, 11.82, 9.86], [-1.23, 13.83, 10.62], [-1.36, 10.35, 11.6], [-2.53, 14.28, 12.72], [-1.27, 12.21, 13.14], [-2.55, 10.09, 13.72], [-1.25, 8.05, 14.36], [-2.48, 13.53, 15.07], [-1.26, 11.37, 15.53], [-2.52, 9.27, 16.15], [-1.24, 14.78, 16.79], [-2.51, 12.65, 17.38], [-1.26, 10.53, 17.93], [-2.53, 8.44, 18.57], [-1.25, 13.92, 19.15], [-2.52, 11.79, 19.73], [-1.26, 9.7, 20.35], [-2.53, 7.6, 20.96], [-1.26, 13.06, 21.48], [-2.53, 10.94, 22.13], [1.27, 7.14, 2.21], [0.01, 1.67, 2.86], [1.27, 3.8, 3.38], [0.0, 5.89, 3.98], [1.27, 0.4, 4.64], [0.01, 2.52, 5.19], [1.27, 4.63, 5.76], [0.0, 6.72, 6.38], [1.27, 1.24, 7.03], [-0.0, 3.38, 7.52], [1.28, 5.47, 8.14], [-0.0, 7.53, 8.78], [1.28, 2.18, 9.33], [-0.03, 4.24, 9.86], [1.28, 6.24, 10.61], [1.29, 3.4, 11.62], [0.03, 6.69, 12.72], [1.28, 4.73, 13.45], [0.05, 2.5, 13.72], [1.28, 0.42, 14.34], [-0.02, 5.95, 15.07], [1.27, 3.78, 15.65], [0.02, 1.68, 16.15], [1.27, 7.2, 16.8], [0.0, 5.07, 17.38], [1.27, 2.94, 17.97], [0.01, 0.86, 18.57], [1.27, 6.34, 19.16], [0.0, 4.21, 19.73], [1.27, 2.11, 20.36], [0.0, 0.02, 20.96], [1.27, 5.47, 21.49], [0.0, 3.35, 22.13], [1.27, 14.73, 2.22], [0.0, 9.26, 2.86], [1.27, 11.39, 3.4], [0.01, 13.48, 3.99], [1.27, 7.98, 4.61], [0.01, 10.11, 5.2], [1.27, 12.22, 5.8], [0.02, 14.31, 6.42], [1.27, 8.81, 6.98], [0.01, 10.94, 7.56], [1.28, 13.04, 8.23], [0.05, 15.16, 8.92], [1.28, 9.63, 9.32], [0.0, 11.72, 9.97], [1.28, 13.7, 10.67], [-0.01, 8.4, 11.11], [1.29, 10.42, 11.63], [-0.04, 14.32, 12.67], [1.28, 12.27, 13.14], [0.0, 10.1, 13.7], [1.28, 8.04, 14.38], [0.01, 13.49, 14.99], [1.27, 11.37, 15.51], [0.01, 9.28, 16.14], [1.27, 14.76, 16.77], [0.01, 12.64, 17.34], [1.27, 10.53, 17.92], [0.0, 8.45, 18.57], [1.27, 13.92, 19.14], [0.0, 11.79, 19.71], [1.27, 9.7, 20.35], [0.0, 7.61, 20.96], [1.27, 13.05, 21.48], [0.0, 10.94, 22.12], [3.79, 14.72, 2.22], [2.53, 9.26, 2.86], [3.8, 11.39, 3.39], [2.53, 13.48, 3.99], [3.8, 7.98, 4.62], [2.54, 10.11, 5.2], [3.79, 12.22, 5.77], [2.53, 14.31, 6.42], [3.81, 8.81, 6.99], [2.54, 10.94, 7.56], [3.77, 13.06, 8.17], [2.5, 15.16, 8.92], [3.84, 9.64, 9.31], [2.56, 11.72, 9.97], [3.79, 13.84, 10.61], [2.6, 8.4, 11.11], [3.94, 10.36, 11.6], [2.6, 14.32, 12.67], [3.83, 12.21, 13.14], [2.56, 10.1, 13.7], [3.81, 8.05, 14.36], [2.54, 13.49, 14.99], [3.81, 11.37, 15.53], [2.54, 9.28, 16.14], [3.78, 14.78, 16.79], [2.53, 12.64, 17.34], [3.8, 10.53, 17.93], [2.54, 8.45, 18.57], [3.79, 13.92, 19.15], [2.53, 11.79, 19.71], [3.8, 9.7, 20.35], [2.53, 7.61, 20.96], [3.79, 13.05, 21.48], [2.53, 10.94, 22.12], [-3.78, 8.57, 11.56]]}, "notes_on_the_results": {"doubts": ["For Ti in place of Cu, with one Cu vacancy, at the boundary: its highest hop along [11-4] moves 5 atoms at once, by 8.2 Å in all, in a cell only 9.1 Å wide, so its barrier may depend on that width.", "For Ti as an interstitial, or on a site beside an interstitial Cu atom, at the boundary: its highest hop along [11-4] moves 6 atoms at once, by 12.6 Å in all, in a cell only 9.1 Å wide, so its barrier may depend on that width."]}, "run_times": ["search for forms and paths on the learned potential PET-MAD, 19 runs (107 to 161 atoms): 2 to 3,021 s each on 8 vCPUs (AMD EPYC, Intel Xeon).", "search for forms and paths on the learned potential PET-MAD, 2 runs (159 to 161 atoms): 1,675 to 8,745 s each on 16 vCPUs (AMD EPYC).", "force constants on the learned potential PET-MAD, from which DFT's optimiser starts, 29 runs (159 to 161 atoms): 44 to 165 s each on 8 vCPUs (AMD EPYC, Intel Xeon).", "r²SCAN relaxations of forms, paths and saddles in the DFT code, 32 runs (159 to 161 atoms): 18 to 379 s each on one H100.", "r²SCAN single point, with a search for lower electronic states, in the DFT code, 26 runs (107 to 161 atoms): 27 to 84 s each on one H100.", "PBEsol stresses of the perfect crystal, for its lattice, in the DFT code (1 atoms): 4 s on 16 vCPUs (AMD EPYC).", "PBEsol single point, with a search for lower electronic states, in the DFT code, 13 runs (107 to 161 atoms): 21 to 47 s each on one H100.", "RPBE stresses of the perfect crystal, for its lattice, in the DFT code (1 atoms): 5 s on 16 vCPUs (AMD EPYC).", "RPBE single point, with a search for lower electronic states, in the DFT code, 13 runs (107 to 161 atoms): 21 to 46 s each on one H100.", "r²SCAN single point, with a search for lower electronic states, in the DFT code, 3 runs (108 to 160 atoms): 371 to 700 s each on 16 vCPUs (AMD EPYC, Intel Xeon 6975P-C).", "PBEsol single point, with a search for lower electronic states, in the DFT code (160 atoms): 460 s on 16 vCPUs (AMD EPYC).", "RPBE single point, with a search for lower electronic states, in the DFT code (160 atoms): 468 s on 16 vCPUs (AMD EPYC).", "r²SCAN relaxations of forms, paths and saddles in the DFT code, 12 runs (107 to 108 atoms): 187 to 1,778 s each on 8 vCPUs (AMD EPYC, AMD EPYC 9755).", "PBEsol single point, with a search for lower electronic states, in the DFT code (108 atoms): 311 s on 8 vCPUs (AMD EPYC).", "RPBE single point, with a search for lower electronic states, in the DFT code (108 atoms): 339 s on 8 vCPUs (AMD EPYC)."]}